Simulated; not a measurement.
{"formula": "LaBiO2Se", "space_group": "P2_1/m", "property": "infrared spectrum", "method": {"name": "r²SCAN, from the harmonic vibrations at Γ and the Born charges", "program": "dft", "known_error": "In our tests of r²SCAN on 200 measured infrared and Raman lines of 41 crystals, half of the frequencies were within 1.6% and nine in ten within 7%, soft ones worst, but no intensity was compared with a measurement."}, "notes": ["By symmetry, the optical modes are 10Ag + 5Bg, seen in Raman spectra alone; and 4Au + 8Bu, seen in infrared spectra alone.", "Only a few kinds of bond are examined in naming a mode's motion, so it may also stretch others.", "The lines are at their harmonic, transverse frequencies. Stability away from Γ wasn't calculated. Intensities are areas, averaged over directions and for a mole of the formula as it's written. A relative one has the largest as 100, and is null where symmetry forbids the line. Brackets give the direction of the field that is absorbed. Only the main shares of the kinetic energy are given.", "The values leave out spin–orbit coupling.", "The remaining notes are on the crystal's structure and ground state.", "Without spin–orbit coupling, the gap in r²SCAN of a compound of Pb, Bi or Po can be far wider than the real one, as it is in PbTe and Bi₂Te₃.", "With spin–orbit coupling a gap in r²SCAN is usually too narrow, so it needn't be nearer the real one than the gap without."], "caution": "Some of these results are doubtful; see the notes after them.", "structure": {"cell": {"a": 6.844, "b": 4.105, "c": 7.88, "beta": 106.61}, "sites": [["La", "2e", 0.1889, 0.25, 0.4151], ["Bi", "2e", 0.1869, 0.25, 0.9308], ["O", "2e", 0.0071, 0.25, 0.6341], ["O", "2e", 0.9786, 0.25, 0.1107], ["Se", "2e", 0.5573, 0.25, 0.753]], "relaxed_in": "r²SCAN", "starting_structure": "a calculated one from the Alexandria database"}, "values": {"infrared_active_lines": 12, "strongest_line_cm-1": 250, "its_intensity_km_per_mol": 1469, "total_intensity_km_per_mol": 4848, "highest_polar_longitudinal_frequency_cm-1": 512, "lines": [{"frequency_cm-1": 60, "symmetry": "Bg", "relative_intensity": null, "raman_active": true, "kinetic_energy": "Bi 55%, Se 38%"}, {"frequency_cm-1": 63, "symmetry": "Au (∥ b)", "relative_intensity": 8, "raman_active": false, "kinetic_energy": "Bi 46%, Se 44%"}, {"frequency_cm-1": 69, "symmetry": "Ag", "relative_intensity": null, "raman_active": true, "kinetic_energy": "Bi 85%"}, {"frequency_cm-1": 74, "symmetry": "Bu (⊥ b)", "relative_intensity": 4, "raman_active": false, "kinetic_energy": "Bi 50%, La 33%"}, {"frequency_cm-1": 80, "symmetry": "Bg", "relative_intensity": null, "raman_active": true, "kinetic_energy": "Se 54%, Bi 44%"}, {"frequency_cm-1": 88, "symmetry": "Au (∥ b)", "relative_intensity": 3, "raman_active": false, "kinetic_energy": "La 53%, Se 38%"}, {"frequency_cm-1": 95, "symmetry": "Ag", "relative_intensity": null, "raman_active": true, "kinetic_energy": "La 46%, Bi 35%, Se 17%"}, {"frequency_cm-1": 97, "symmetry": "Bu (⊥ b)", "relative_intensity": 20, "raman_active": false, "kinetic_energy": "Se 77%, Bi 21%"}, {"frequency_cm-1": 106, "symmetry": "Ag", "relative_intensity": null, "raman_active": true, "kinetic_energy": "Se 94%"}, {"frequency_cm-1": 112, "symmetry": "Bg", "relative_intensity": null, "raman_active": true, "kinetic_energy": "La 90%"}, {"frequency_cm-1": 129, "symmetry": "Bu (⊥ b)", "relative_intensity": 18, "raman_active": false, "kinetic_energy": "Se 64%, La 32%"}, {"frequency_cm-1": 129, "symmetry": "Ag", "relative_intensity": null, "raman_active": true, "kinetic_energy": "Se 82%"}, {"frequency_cm-1": 157, "symmetry": "Ag", "relative_intensity": null, "raman_active": true, "kinetic_energy": "La 50%, Bi 48%"}, {"frequency_cm-1": 176, "symmetry": "Bu (⊥ b)", "relative_intensity": 0, "raman_active": false, "kinetic_energy": "La 62%, Bi 30%"}, {"frequency_cm-1": 188, "symmetry": "Ag", "relative_intensity": null, "raman_active": true, "kinetic_energy": "La 82%, Bi 17%"}, {"frequency_cm-1": 250, "symmetry": "Au (∥ b)", "relative_intensity": 100, "raman_active": false, "kinetic_energy": "O 92%", "motion": "stretches Bi–O"}, {"frequency_cm-1": 273, "symmetry": "Bu (⊥ b)", "relative_intensity": 85, "raman_active": false, "kinetic_energy": "O 93%", "motion": "stretches Bi–O"}, {"frequency_cm-1": 301, "symmetry": "Ag", "relative_intensity": null, "raman_active": true, "kinetic_energy": "O 97%", "motion": "stretches La–O"}, {"frequency_cm-1": 341, "symmetry": "Bu (⊥ b)", "relative_intensity": 14, "raman_active": false, "kinetic_energy": "O 97%", "motion": "stretches La–O"}, {"frequency_cm-1": 352, "symmetry": "Au (∥ b)", "relative_intensity": 0, "raman_active": false, "kinetic_energy": "O 98%", "motion": "stretches La–O"}, {"frequency_cm-1": 357, "symmetry": "Bg", "relative_intensity": null, "raman_active": true, "kinetic_energy": "O 99%", "motion": "stretches La–O"}, {"frequency_cm-1": 358, "symmetry": "Ag", "relative_intensity": null, "raman_active": true, "kinetic_energy": "O 98%", "motion": "stretches Bi–O"}, {"frequency_cm-1": 402, "symmetry": "Bu (⊥ b)", "relative_intensity": 65, "raman_active": false, "kinetic_energy": "O 93%", "motion": "stretches Bi–O"}, {"frequency_cm-1": 412, "symmetry": "Ag", "relative_intensity": null, "raman_active": true, "kinetic_energy": "O 98%", "motion": "stretches La–O and Bi–O"}, {"frequency_cm-1": 414, "symmetry": "Ag", "relative_intensity": null, "raman_active": true, "kinetic_energy": "O 97%", "motion": "stretches Bi–O and La–O"}, {"frequency_cm-1": 419, "symmetry": "Bg", "relative_intensity": null, "raman_active": true, "kinetic_energy": "O 100%", "motion": "stretches Bi–O"}, {"frequency_cm-1": 432, "symmetry": "Bu (⊥ b)", "relative_intensity": 14, "raman_active": false, "kinetic_energy": "O 96%", "motion": "stretches La–O"}]}, "ground_state": {"method": "r²SCAN", "program": "dft", "energy_above_hull_meV_per_atom": 48, "magnetic_order": "none"}, "notes_on_the_results": {"notes": ["The second strongest line, at 273 cm⁻¹, is 85% as strong as the strongest, so a small error could make them change places.", "The Born charges, as means over directions and each element's atoms, are 4.31 for La, 4.85 for Bi, −3.20 for O and −2.76 for Se. A line's dipole needn't follow from the mean Born charges, since their principal values run from −3.85 to −2.65 for O.", "The remaining notes are on the crystal's structure and ground state.", "The crystal lies 48 meV per atom above another structure of this formula, one from our own calculations in space group Cmcm."]}, "run_times": {"this_property": ["r²SCAN DFPT Γ-point phonons, permittivity and Born charges with their ground state (10 atoms, 72 k-points, further k-points of its own for the field's response): 65 s on 16 vCPUs (Intel Xeon)."]}}